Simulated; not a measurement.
{"formula": "AmOS", "space_group": "Cmce", "property": "magnetic ground state among collinear orders", "method": {"name": "r²SCAN", "program": "dft", "known_error": "On compounds of Ce, Yb and the actinides in our tests, it told rightly whether a magnet has a net moment or is an antiferromagnet in 29 of 41, and gave moments to 30 of 43 that have no magnetic order."}, "notes": ["The moments are spins alone, and a site's is that within a sphere whose radius is about 0.4 of its atom's shortest bond.", "The values with spin–orbit coupling rest on a further run, with no atom moved and the spins started along c. All the others leave it out.", "Nearly all the compounds of Am from which the hull is built are copies of like elements' compounds, so a missing competing phase is likelier than usual.", "A partly filled 5f shell has several states in r²SCAN, and a calculation can end in one that is up to 0.1 eV per atom above the lowest, with another gap and another ranking of the magnetic orders. In our tests against measurement, r²SCAN bound trivalent americium too weakly, by about 0.8 eV for each Am atom, and tetravalent by 0.4. So it can make americium divalent where it really isn't.", "The moments on americium are the spins alone, without the orbital moment. In trivalent americium, the usual kind, the orbital moment cancels the spin, so americium may really have no moment.", "r²SCAN puts the filled 5f levels of americium too high and the empty ones too low, so the real gap may be much wider than r²SCAN's.", "The ground state's two gaps alone don't show whether spin–orbit coupling has inverted the bands.", "With spin–orbit coupling a gap in r²SCAN is usually too narrow, unless the bands are inverted, so it needn't be nearer the real one than the gap without."], "caution": "Some of these results are doubtful; see the notes after them.", "structure": {"cell": {"a": 12.866, "b": 5.753, "c": 5.754}, "sites": [["Am", "8d", 0.159, 0, 0], ["O", "8e", 0.25, 0.2491, 0.25], ["S", "8f", 0, 0.1287, 0.6288]], "relaxed_in": "r²SCAN", "starting_structure": "a guess, made by putting other elements into another crystal's structure, with its cell estimated from like compounds, by learned potentials and a fit to DFT's volumes"}, "values": {"magnetic_order": "antiferromagnetic", "kind_of_order_is_decided_in_this_method": true, "net_moment_μB_per_formula_unit": 0.0, "site_moments_μB": {"Am": [5.42, -5.42]}, "with_spin_orbit": {"sizes_of_spin_moments_μB": {"Am": 5.23}}, "without_it_on_the_same_k_points": {"sizes_of_spin_moments_μB": {"Am": 5.42}}, "list_of_orders": [{"order": "the ground state's order (spins opposed in half of the Am–Am pairs at 3.71 Å, all at 4.07 Å, all at 4.09 Å and none at 5.77 Å)", "energy_meV_per_magnetic_atom": -1.0}, {"order": "parallel spins", "energy_meV_per_magnetic_atom": 0}, {"order": "spins opposed in all of the Am–Am pairs at 3.71 Å, none at 4.07 Å, none at 4.09 Å and none at 5.77 Å", "energy_meV_per_magnetic_atom": 0.9}, {"order": "spins opposed in half of the Am–Am pairs at 3.71 Å, half at 4.07 Å, all at 4.09 Å and half at 5.77 Å", "energy_meV_per_magnetic_atom": 3.4}, {"order": "spins opposed in half of the Am–Am pairs at 3.71 Å, all at 4.07 Å, none at 4.09 Å and all at 5.77 Å", "energy_meV_per_magnetic_atom": 7.5}]}, "ground_state": {"method": "r²SCAN", "program": "dft", "energy_above_hull_meV_per_atom": 6}, "notes_on_the_results": {"notes": ["By their coarse meshes of k-points, the list's energies can be several meV off.", "Spins are opposed in half of the Am–Am pairs at 3.71 Å and in all at 4.07 Å. The spins form (110) layers 1.0 to 1.7 Å apart, two up and two down. The pairs that S bridges at over 140° are Am–S–Am at 5.77 Å (142°), all parallel.", "This is the lowest state found from 15 collinear starts. The list's distances and energies, per Am, are from rougher runs with fewer k-points, on the structure relaxed from parallel spins. With the full k-points, and relaxed only where that promised a gain, this state lies 1.1 meV per Am below parallel spins. Relaxing this order promised next to no gain, so its structure is the one to which the parallel start relaxed. The list leaves out further states, from +3.9 up."]}}